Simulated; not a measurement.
{"formula": "IrSe2", "space_group": "Pnma", "property": "an insulator's quasiparticle gap, as photoemission measures it", "method": {"name": "G₀W₀, starting from the crystal as relaxed in r²SCAN", "program": "dft", "settings": {"start": "PBE"}, "as_run": ["G₀W₀ from PBE, by the DFT code, on the structure that r²SCAN relaxed in the DFT code, with the screening's full dependence on frequency and without spin–orbit coupling or phonons."], "by_quantity": ["band gap, least direct gap: G₀W₀ from PBE"], "in_general": "One step of many-body perturbation theory corrects a starting functional's band edges for screened exchange and correlation. Excitons, phonons and spin–orbit coupling, which usually lower absorption edges, are left out. Started from r²SCAN it averaged 0.1 eV above 24 simple solids' measured gaps, and started from HSE06 0.3, scattering by 0.2. From r²SCAN, shallow filled d levels left gaps too narrow, by 1.4 eV in CuCl and 0.5 in ZnO, probably partly because our basis is incomplete. The DFT code calculates the quasiparticle levels. Our own scripts extrapolate them in plane waves and k-points, interpolate the corrections onto the crystal's denser bands, and for heavy atoms may estimate spin–orbit coupling from its effect in r²SCAN.", "caveats": ["One step of GW depends on its start. From PBE it usually leaves gaps too narrow, most with shallow filled d levels, or where it more than doubles PBE's gap."]}, "notes": ["G₀W₀ from PBE, by the DFT code, on the structure that r²SCAN relaxed in the DFT code, with the screening's full dependence on frequency and without spin–orbit coupling or phonons."], "caution": "Some of these results are doubtful; see the notes after them.", "structure": {"cell": {"a": 21.147, "b": 3.762, "c": 5.98}, "sites": [["Ir", "4c", 0.0764, 0.25, 0.0692], ["Ir", "4c", 0.3048, 0.25, 0.057], ["Se", "4c", 0.1223, 0.25, 0.4501], ["Se", "4c", 0.2617, 0.25, 0.6814], ["Se", "4c", 0.3614, 0.25, 0.4264], ["Se", "4c", 0.491, 0.25, 0.7236]], "relaxed_in": "r²SCAN", "starting_structure": "a measured one from the Crystallography Open Database"}, "values": {"band_gap_by_G₀W₀_from_PBE_in_eV": 0.62, "least_direct_gap_by_G₀W₀_from_PBE_in_eV": 0.83, "excess_of_the_least_direct_gap_over_the_band_gap_by_G₀W₀_from_PBE_in_eV": 0.21}, "notes_on_the_results": {"notes": ["Band gap by G₀W₀: 0.62 eV, indirect, from a point near k = (0, 0.15, 0.05) to the zone-boundary point k = (0, 0.5, 0.5). The least direct gap is 0.83 eV, at a point near k = (0, 0, 0.14). Here k is in the reciprocal axes of the conventional cell.", "In PBE, G₀W₀'s two edge states lie 0.07 eV apart. With bare exact exchange in place of PBE's exchange and correlation they would lie 5.2 eV apart, so screening takes back 4.6 eV. The quasiparticles' weights Z are 0.74 at the top and 0.74 at the bottom.", "Convergence: 15 k-points, with the screening and the empty bands cut off at 100 eV, give an unconverged 0.67 eV. Extrapolating the mesh, from 8 and 15 points, changes that by +0.06 eV. Extrapolating the basis, by runs with harder PAW files and cutoffs of up to 260 eV on a coarser mesh, and by a remainder that is fitted to higher cutoffs in small cells, changes it by −0.11 eV. An edge lies between the mesh's points, where the correction is interpolated. The numerical error is about ±0.08 eV, mostly from the k-mesh.", "So narrow a gap in PBE screens too strongly, and one step of GW from it is unreliable. Spin–orbit coupling changes r²SCAN's gap by under 0.02 eV."], "on_the_method": {"caveats": ["So narrow a gap in PBE screens too strongly, and one step of GW from it is unreliable.", "An edge lies between the mesh's points, where the correction is interpolated. The numerical error is about ±0.08 eV, mostly from the k-mesh."], "uncertainty_of_the_calculation": {"band gap": "0.08 eV"}}}, "run_times": {"this_calculation": ["G₀W₀@PBE quasiparticle energies with their ground state, 3 runs (24 atoms): from 5.6 min (8 k-points, 1,276 bands, 100 eV screening cutoff) to 18 min (2 k-points, 2,542 bands, 165 eV screening cutoff) on 16 vCPUs, summing to 35 min.", "G₀W₀@PBE quasiparticle energies with their ground state, 2 runs (24 atoms, 2 k-points): 6.8 min (1,276 bands, 100 eV screening cutoff) and 11 min (1,414 bands, 105 eV screening cutoff) on 4 vCPUs (AMD EPYC).", "G₀W₀@PBE quasiparticle energies with their ground state (24 atoms, 2 k-points, 4,781 bands, 260 eV screening cutoff): 26 min on 60 vCPUs (AMD EPYC).", "r²SCAN single point with band energies, 2 runs (24 atoms, 48 k-points): 36 s (bands at 6 k-points) and 59 s (bands at 4 k-points) on 4 vCPUs (AMD EPYC).", "r²SCAN+SOC single point with band energies (24 atoms, 36 k-points, with a search for the band edges over many further k-points): 49 s on 16 vCPUs (AMD EPYC).", "Together these used 37 vCPU-hours."]}}